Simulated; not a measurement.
{"formula": "TiS3", "space_group": "P2_1/m", "property": "the electronic and static permittivities, Born charges and optical vibrations at Γ", "method": {"name": "a repeat of the dielectric response, starting from the crystal as relaxed in r²SCAN+rVV10", "program": "VASP 6.6.1", "the_first_calculation_was_run_in": "r²SCAN+rVV10", "as_run": ["The electronic permittivity wasn't repeated. In r²SCAN+rVV10 the least direct gap is only 0.51 eV, and under 1 eV VASP's response needs more k-points than we give it time for. The ions' part of the permittivity wasn't repeated."], "the_first_calculation_in_general": "Perturbation theory gives the electronic permittivity and, except in most magnets, the Born charges. Where it can't take the ground state's functional, another stands in. Harmonic vibrations give the ions' part. Against measurements, r²SCAN's electronic permittivity was typically 5% off (HSE06's 2%), at worst 31% high or 66% low, and the top frequency 3%. Across 120 crystals, r²SCAN's static permittivity was typically 4% off below 20, and 21% above. Our DFT code gives the electrons' response and force constants. A repeat uses VASP. Our own scripts take slopes where runs give only forces or Berry phases, impose symmetry and sum rules, find the modes, and apply Gonze and Lee's formulas."}, "notes": ["VASP calculated the vibrations at Γ from displacements in r²SCAN+rVV10, for the crystal as our DFT code relaxed it."], "caution": "Some of these results are doubtful; see the notes after them.", "structure": {"cell": {"a": 4.996, "b": 3.403, "c": 8.818, "beta": 97.44}, "sites": [["Ti", "2e", 0.2155, 0.25, 0.3476], ["S", "2e", 0.0293, 0.25, 0.822], ["S", "2e", 0.6227, 0.25, 0.8254], ["S", "2e", 0.7381, 0.25, 0.4498]], "relaxed_in": "r²SCAN+rVV10", "starting_structure": "a measured one from the Crystallography Open Database"}, "values": {"lowest_optical_vibration_at_Γ_in_cm⁻¹": 84, "highest_vibration_at_Γ_without_the_longitudinal_shift_in_cm⁻¹": 564}, "notes_on_the_results": {"notes": ["The electronic permittivity wasn't repeated. In r²SCAN+rVV10 the least direct gap is only 0.51 eV, and under 1 eV VASP's response needs more k-points than we give it time for. The ions' part of the permittivity wasn't repeated.", "The Born charges weren't repeated either, so only the lowest and highest transverse frequencies count as repeated.", "Optical vibrations at Γ run from 84 to 564 cm⁻¹, and number 21. The lowest one's kinetic energy is 100% S, and the highest one's 97% S. In a polar crystal these are the transverse frequencies."]}, "run_times": {"this_calculation": ["VASP, r²SCAN+rVV10 forces in one displaced cell for Γ phonons, 16 runs (8 atoms, 288 k-points): 1.9 to 4.4 min each on 16 vCPUs, summing to 52 min."]}}